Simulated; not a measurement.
{"formula": "C10H10CdCl4N2", "space_group": "C2/c", "property": "band gap", "method": {"name": "HSE06, without phonons or spin–orbit coupling, but for the values that name the coupling", "program": "dft", "known_error": "In our tests on 150 semiconductors to which it gave 1 to 4 eV, HSE06 missed the measured gap by 0.3 eV on average, and was up to about 1 eV too narrow in ionic ones."}, "notes": ["HSE06's band edges were sought on its k-mesh, at points where the ground state's bands lie at or near their edges, and where its own levels pointed to a narrower gap. So a place that symmetry doesn't fix is usually taken from those bands, and is only rough.", "Coordinates of k are in the reciprocal axes of the conventional cell."], "structure": {"cell": {"a": 15.44, "b": 12.705, "c": 6.924, "beta": 114.17}, "sites": [["N", "8f", 0.2287, 0.0864, 0.1436], ["H", "8f", 0.0485, 0.2494, 0.9065], ["H", "8f", 0.0755, 0.0857, 0.3244], ["H", "8f", 0.2131, 0.2446, 0.1868], ["H", "8f", 0.2031, 0.411, 0.74], ["H", "8f", 0.2399, 0.0732, 0.6016], ["Cd", "4e", 0, 0.4162, 0.25], ["C", "8f", 0.0481, 0.0825, 0.8351], ["C", "8f", 0.0875, 0.1762, 0.94], ["C", "8f", 0.1021, 0.0098, 0.3954], ["C", "8f", 0.1785, 0.1759, 0.0959], ["C", "8f", 0.1933, 0.0056, 0.5496], ["Cl", "8f", 0.1053, 0.4389, 0.0258], ["Cl", "8f", 0.1153, 0.2768, 0.4924]], "relaxed_in": "r²SCAN+rVV10", "starting_structure": "a measured one from the Crystallography Open Database"}, "values": {"band_gap_eV": 2.94, "gap_type": "indirect", "valence_top_at": "zone-boundary point k = (0.5, 0.5, 0)", "conduction_bottom_at": "near k = (0.94, 0, −0.29)", "least_direct_gap_eV": 2.97, "least_direct_gap_at": "zone-boundary point k = (0.5, 0.5, 0)", "band_gap_with_spin_orbit_eV": 2.93}, "ground_state": {"method": "r²SCAN+rVV10", "program": "dft", "energy_above_hull_meV_per_atom": 182, "band_gap_eV": 2.12, "magnetic_order": "none"}, "notes_on_the_results": {"notes": ["The gap with spin–orbit coupling is HSE06's, less the 0.01 eV that the coupling takes from the gap in r²SCAN on this structure."]}, "run_times": {"this_property": ["HSE06 single point with band energies (54 atoms, 18 k-points, bands at 6 k-points): 50 s on 32 vCPUs (AMD EPYC).", "r²SCAN single point, 2 runs (54 atoms): 9 s (18 k-points) and 17 s (75 k-points) on 16 vCPUs (AMD EPYC).", "r²SCAN single point with band energies, 3 runs (54 atoms, 18 k-points): from 11 s (bands at 15 k-points) to 19 s (bands at 52 k-points) on 16 vCPUs (AMD EPYC), summing to 42 s.", "r²SCAN+SOC single point with band energies (54 atoms, 18 k-points, with a search for the band edges over many further k-points): 36 s on 16 vCPUs (AMD EPYC).", "Together these used 54 vCPU-minutes.", "Of these, the runs added for a study of the band edges with spin–orbit coupling (methods run: r²SCAN, r²SCAN+SOC) used 28 vCPU-minutes.", "A calculation may also rest on runs that weren't added for it."]}}